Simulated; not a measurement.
{"formula": "Y4C7", "space_group": "P2_1/c", "property": "point defect", "of": {"defect": "interstitial H"}, "method": {"name": "HSE06 supercell at one k-point, with the atoms held where r²SCAN left them after a search in PBEsol, and corrected for its size", "program": "VASP 6.6.1, with our DFT code for the band gap and the permittivities, and pydefect 0.10.1 for the correction", "known_error": "Hydrogen's levels were 0.09 eV from measured ones on average in eight semiconductors."}, "notes": ["Charges from +1 to −1 were calculated, in a supercell of 132 atoms whose images lie 11.1 Å apart. There, at one mean-value k-point, away from Γ, VASP relaxed 13 defect structures with PBEsol, and then, with r²SCAN, the best at each charge that the defect held. A relaxation stops, often at its first step in the second functional, once it is predicted to gain under 4 meV more in the first or 8 meV in the second, and that gain is counted. One that runs out of steps may have up to 50 meV left. The size correction (after Kumagai and Oba) uses a static permittivity of 27 to 36 by axis.", "Only its likeliest places were calculated, so a lower one may have been missed. Only the nearest neighbours are listed, so longer bonds may be left out.", "A shallow level's depth isn't the hybrid's own, since the model takes its mass and permittivity from the study in r²SCAN.", "The remaining notes are on the crystal's structure and ground state.", "In an intermetallic compound, boride, carbide or silicide of a transition metal, the gap in r²SCAN can be too wide as well as too narrow."], "caution": "Some of these results are doubtful; see the notes after them.", "structure": {"cell": {"a": 3.708, "b": 12.607, "c": 13.778, "beta": 98.74}, "sites": [["Y", "4e", 0.1247, 0.0392, 0.3817], ["Y", "4e", 0.1326, 0.1959, 0.7896], ["Y", "4e", 0.2642, 0.7373, 0.4924], ["Y", "4e", 0.3008, 0.015, 0.1077], ["C", "4e", 0.1674, 0.6405, 0.3243], ["C", "4e", 0.2084, 0.1169, 0.95], ["C", "4e", 0.2456, 0.1101, 0.5484], ["C", "4e", 0.3033, 0.6515, 0.243], ["C", "4e", 0.3749, 0.671, 0.1521], ["C", "4e", 0.4099, 0.5837, 0.7714], ["C", "4e", 0.4147, 0.1043, 0.6396]], "relaxed_in": "r²SCAN", "starting_structure": "a calculated one from the Materials Project"}, "values": {"host_band_gap_eV": 1.18, "stable_charges": [1, 0], "transition_levels": [{"charges": "+1/0", "above_valence_band_eV": 1.17, "below_conduction_band_eV": 0.01, "kind": "shallow donor"}]}, "ground_state": {"method": "r²SCAN", "program": "our DFT code", "energy_above_hull_meV_per_atom": 0, "magnetic_order": "none"}, "notes_on_the_results": {"notes": ["VASP then ran HSE06 on three of the defect's structures and on the perfect cell, with the atoms held. Those are the states that were stable in r²SCAN or might become so, and the hybrid hasn't tested any other charge. The valence-band top is the perfect cell's highest level, moved by r²SCAN's step from its k-point to the true top, and the gap of 1.2 eV is HSE06's by our DFT code.", "As the Fermi level rises through the gap, the defect's charge goes from +1 to 0. (+1/0) is shallow: no deeper state of its electron was found, and a hydrogen-like model with a calculated band mass of 0.8 free-electron masses binds it by roughly 0.01 eV. No negative state was found to be stable in the gap (though the crossing (+1/−1) lies only 0.22 eV inside the conduction band).", "Counting from the valence-band top, the study from r²SCAN's energies, in the same gap, has (+1/0) shallow, about 0.01 eV from the conduction-band bottom by a hydrogen-like model.", "At a charge of +1, it has 1 C at 1.13 Å.", "In HSE06 some of the charge is in a band at a charge of 0, so that state is left out.", "These further numbers aren't settled. A state at a charge of 0 isn't counted, since some of the charge is in a band. If it is counted, then by HSE06's own states, at +1, 0 and −1, (+1/0) lies 0.01 eV inside the conduction band. The energy of so spread an electron depends on the cell. At its one k-point, the perfect crystal's lowest empty level lies 0.19 eV above the conduction-band bottom, and the electron gains up to 0.07 eV by exchange with itself."]}, "run_times": {"this_property": ["Our DFT code, r²SCAN single point (44 atoms, 16 k-points): 45 s on 4 vCPUs (Intel Xeon Platinum 8259CL).", "Our DFT code, HSE06 single point with band energies (44 atoms, 28 k-points, bands at 6 k-points): 8.2 min on 32 vCPUs (AMD EPYC).", "Our DFT code, r²SCAN single point with band energies (44 atoms, 32 k-points, bands at 4 k-points): 17 s on 16 vCPUs (AMD EPYC).", "Our DFT code, r²SCAN DFPT Γ-point phonons, permittivity and Born charges with their ground state (44 atoms, 40 k-points, further k-points of its own for the field's response): 7.5 min on 16 vCPUs (AMD EPYC).", "pydefect, finite-size charge corrections, 16 runs: 2 to 4 s each on 4 vCPUs, summing to 48 s.", "Its runs, timed or not, include those on the perfect crystal, and the semilocal search for the defect's structures."]}}